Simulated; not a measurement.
{"formula": "Sc7AsS5", "space_group": "Cmcm", "property": "plasma frequency and Fermi velocity", "method": {"name": "r²SCAN", "program": "The DFT code and BoltzTraP2 26.3.1", "known_error": "In our tests on 28 metals, its plasma frequencies missed the measured ones by 13% in the median and were mostly too high, most of all in the magnets Fe and FeSn, at 1.7 and 2.6 times the measured."}, "notes": ["BoltzTraP2 interpolated the bands from 1528 irreducible k-points. The sums over the Fermi surface are at 300 K, without spin–orbit coupling. The plasma frequency is Drude's, unscreened. All electrons are taken to have one mean free path λ, which isn't calculated. Correlations that make electrons heavier are left out.", "These are the figures of the magnetic order that is given, and can change much with that order."], "caution": "The crystal's structure or ground state is in some doubt; see the notes after the results.", "structure": {"cell": {"a": 3.677, "b": 12.081, "c": 21.569}, "sites": [["Sc", "4c", 0, 0.4693, 0.25], ["Sc", "8f", 0, 0.0937, 0.6166], ["Sc", "8f", 0, 0.1853, 0.1782], ["Sc", "8f", 0, 0.3609, 0.5377], ["As", "4c", 0, 0.8072, 0.25], ["S", "4a", 0, 0, 0], ["S", "8f", 0, 0.2764, 0.0725], ["S", "8f", 0, 0.4511, 0.6436]], "relaxed_in": "r²SCAN", "starting_structure": "a calculated one from the Alexandria database"}, "values": {"plasma_frequency_eV": 2.31, "rms_fermi_velocity_1e5_m_per_s": 2.76, "resistivity_times_mean_free_path_1e-16_ohm_m2": 27.1, "lowest_plasma_frequency_eV": 1.93, "highest_plasma_frequency_eV": 2.54, "resistivity_times_mean_free_path_along_best_axis_1e-16_ohm_m2": 23.3, "resistivity_times_mean_free_path_along_worst_axis_1e-16_ohm_m2": 36.7, "spin_polarisation_of_current_percent": 7}, "ground_state": {"method": "r²SCAN", "program": "dft", "energy_above_hull_meV_per_atom": 9, "magnetic_order": "ferromagnetic", "kind_of_order_is_decided_in_this_method": false}, "notes_on_the_results": {"notes": ["The plasma frequency is 2.54 eV along b, 2.43 along a and 1.93 along c, with a root mean square of 2.31.", "The resistivity times λ is 23.3 × 10⁻¹⁶ Ω m² along b, 24.7 along a and 36.7 along c, with a harmonic mean of 27.1.", "The mean plasma frequency is 1.69 eV for the majority spin and 1.58 eV for the minority spin, which add in squares. In these sums the two spins have 0.25 and 0.24 states per eV and atom, with root-mean-square velocities of 2.81 and 2.70 × 10⁵ m/s. With one relaxation time, the current's spin polarisation is 7%, in favour of the majority spin.", "The remaining notes are on the crystal's structure and ground state.", "The magnetic order is undecided, since a rougher run with opposed spins, which are slight within the atomic spheres, ended near or below parallel spins and wasn't followed up. DFT often gives a metal weak moments that the real one lacks, so this one's may not be real."]}, "run_times": {"this_property": ["r²SCAN single point with band energies, 11 runs (26 atoms, 216 k-points, spin-polarised): from 74 s (bands at 54 k-points) to 3.6 min (bands at 603 k-points) on 16 vCPUs (AMD EPYC), summing to 29 min.", "BoltzTraP2, band interpolation and Boltzmann transport, 5 runs (26 atoms, 24 bands): from 4 s (54 irreducible k-points) to 18 s (1,528 irreducible k-points) on 4 vCPUs (Intel Xeon), summing to 39 s.", "Together these used 7.9 vCPU-hours."]}}